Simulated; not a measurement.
{"formula": "Zr6ZnO", "space_group": "P-1", "property": "relaxed structure and formation energy", "method": {"name": "r²SCAN", "program": "dft", "known_error": "On alloys and other crystals with few anions or none in our tests, it missed measured formation enthalpies by 0.05 eV per atom and volumes by 1.5% on average. Its competing phases and elements may have used one too. Put on one zero, their energies agreed within 0.13 meV per atom in nine of ten, but about one magnetic run in fifty ended in another state."}, "notes": ["A learned potential took the relaxation's first steps, and DFT finished it. No distortion of lower symmetry was looked for, except any that an order of spins or orbitals brings, so the crystal may be unstable against one.", "The hull is built from a list of measured and predicted phases of these elements, in the same method. Most of those were relaxed by a learned potential and then loosely by DFT, which in a few left the potential's cell as it was.", "In our tests the cohesive energies of 22 transition metals missed by 0.4 eV per atom on average, and a compound carries its elements' errors in proportion.", "The states at the Fermi level are averaged over about 0.1 eV.", "A label such as Zr1 counts that element's sites, in the structure's order.", "The formation energy is relative to ω-Zr (lower in r²SCAN than its usual form), hcp Zn and O₂ molecules.", "Our list of phases has no other structure of this formula, so none was compared."], "structure": {"cell": {"a": 5.079, "b": 5.748, "c": 5.923, "alpha": 81.08, "beta": 66.61, "gamma": 89.2}, "sites": [["Zr", "2i", 0.0962, 0.6279, 0.7537], ["Zr", "2i", 0.2637, 0.1718, 0.4845], ["Zr", "2i", 0.4304, 0.7156, 0.1502], ["Zn", "1a", 0, 0, 0], ["O", "1h", 0.5, 0.5, 0.5]], "relaxed_in": "r²SCAN", "before_relaxation": {"source": "a calculated one from the Alexandria database", "space_group": "P-1", "cell": {"a": 5.12, "b": 5.752, "c": 5.941, "alpha": 80.94, "beta": 66.85, "gamma": 89.54}, "sites": [["Zr", "2i", 0.0958, 0.6252, 0.7516], ["Zr", "2i", 0.2668, 0.1686, 0.4811], ["Zr", "2i", 0.4309, 0.7159, 0.148], ["Zn", "1a", 0, 0, 0], ["O", "1h", 0.5, 0.5, 0.5]]}}, "values": {"formation_energy_eV_per_atom": -0.764, "energy_above_hull_meV_per_atom": 80, "cohesive_energy_eV_per_atom": 5.57, "band_gap_eV": 0.0, "states_at_fermi_level_per_eV_per_atom": 0.61, "unenhanced_sommerfeld_coefficient_mJ_per_K2_per_mol_of_atoms": 1.44, "density_g_per_cm3": 6.67, "volume_Å3_per_atom": 19.57, "magnetic_order": "none", "dimensions_of_bonding": 3, "is_polar": false, "nearest_neighbours_Å": {"Zr–O": 2.2, "Zr–Zn": 2.7}, "neighbours": {"Zr1": "1 O at 2.20 Å, 1 Zn at 2.70 Å and 10 Zr at 2.84 to 3.49 Å", "Zr2": "1 O at 2.28 Å, 1 Zn at 2.82 Å and 11 Zr at 2.85 to 3.44 Å", "Zr3": "1 O at 2.39 Å, 2 Zn at 3.04 and 3.08 Å and 12 Zr at 3.16 to 3.49 Å", "Zn": "8 Zr at 2.70 to 3.08 Å [cube]", "O": "6 Zr (2 at 2.20, 2 at 2.28 and 2 at 2.39 Å) [OZr₆ octahedron]"}, "lowest_mixture_of_other_formulas": [{"formula": "Zr6O", "space_group": "P-31c", "share_of_atoms": 0.583, "formation_energy_eV_per_atom": -0.875, "structure_is_by_analogy": true}, {"formula": "ZrZn", "space_group": "Pm-3m", "share_of_atoms": 0.25, "formation_energy_eV_per_atom": -0.322, "structure_is_from": "the Materials Project"}, {"formula": "Zr3O", "space_group": "R-3c", "share_of_atoms": 0.167, "formation_energy_eV_per_atom": -1.52, "structure_is_from": "the Materials Project"}], "energy_above_that_mixture_meV_per_atom": 80}, "notes_on_the_results": {"notes": ["No lower state came from starting with parallel or opposed spins."]}, "run_times": {"relaxation_and_ground_state": ["The learned potential PET-MAD, first guess at the structure, which DFT may not use (8 atoms): 11 s on 4 vCPUs (AMD EPYC).", "r²SCAN single point, 9 runs (8 atoms): from 11 s (240 k-points, light settings) to 44 s (210 k-points, spin-polarised, light settings) on 4 vCPUs, summing to 4.8 min.", "r²SCAN single point, 3 runs (spin-polarised, light settings): from 10 s (8 atoms, 210 k-points) to 20 s (16 atoms, 120 k-points) on 16 vCPUs, summing to 45 s.", "r²SCAN relaxation (8 atoms, 288 k-points, 6 steps): 11 s on 16 vCPUs (AMD EPYC).", "r²SCAN single point with band energies (8 atoms, 336 k-points, bands at 775 k-points): 22 s on 16 vCPUs (AMD EPYC).", "Together these used 41 vCPU-minutes."]}}